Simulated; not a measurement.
{"property": "core-level binding energies and their shifts (XPS)", "surface": "bare RuAl(110)", "species": "MoCl5 (molybdenum pentachloride), after a reaction on the surface. It is split into Cl4Mo (bonded to the surface's Al and Ru) and Cl (bonded to the surface's Al and Ru). Within the adsorbate 1 Mo–Cl bond opened.", "structure_from": "r²SCAN+rVV10 in our DFT code relaxed it, after a search with a learned potential. That search was for the whole adsorbate and met this product on the way, so other products may lie lower, and the barrier to it wasn't calculated. In that functional it lies at -5.88 eV from the clean slab and the free adsorbate.", "series": ["Core levels of the products of the adsorption of compounds of Mo on bare RuAl(110), changing the ligands", "Core levels of the products of the adsorption of the compounds MCl5 on bare RuAl(110), changing the central atom M", "Core levels of the products of the adsorption of MoCl5 on bare silicides and aluminides, changing the compound"], "slab": "The slab was cut from the bulk crystal, with 4 atomic layers. The lowest 2 are held at the bulk's places. Here its cell has 32 Ru, 32 Al, Mo and 5 Cl in all, on 1.00 nm², which makes 1.00 of the added species per nm².", "definition": "A binding energy is the energy that takes one electron out of that atom's core shell, with the other electrons relaxed and the nuclei held, as in the main line of an X-ray photoelectron spectrum (XPS). It counts from the Fermi level. For a shift from a gas, the clean face's work function is added. A shift is this line less the other, so that a positive one is a higher binding energy. Its initial-state part is the change in the depth of the shell's Kohn–Sham level without a hole, and its final-state part is the rest, which is negative where the hole is better screened. Satellites, multiplets and vibrations are left out.", "method": "Plane-wave PAW DFT in VASP 6.6.1, in r²SCAN, RPBE and PBEsol, all on that one structure, with a cutoff of 450 eV, real-space projectors, Gaussian smearing of 0.15 eV, a Γ-centred 3×3 mesh, and the Coulomb kernel cut off across the vacuum. The PAW files are Ru, Al_GW, Mo_sv and Cl_GW. Each energy is the difference of two self-consistent total energies, with and without the hole (ΔSCF). The hole is spherical and has no spin, and the rest of the core is frozen. The runs are spin-polarised, with a free moment. The electron goes to the Fermi level. Our own classical correction, for a charge and its mirror image with the calculated dipole, takes out the repulsion of the hole's periodic images. Where a run lost the species' moment, it was started again with a moment held at first and then freed, and the lower state is used, unless that start failed or strongly magnetised the slab. Charges are Bader's, from critic2, and count the hole's own. They're only a rough guide to a shift, since a hole makes its atom's basin swell, and the border between two atoms of one element moves easily. So a species' gain of Bader electrons overstates what the hole draws from the slab, most of all where its atom is bonded to the surface. A bond here is a distance within about 0.4 Å of the sum of two covalent radii.", "scale": "The calculation gives only differences, so each functional is made to match one measured line of each element, which no shift depends on: Mo 3d5/2 at 227.9 eV from the Fermi level in molybdenum (as given by the X-Ray Data Booklet); Cl 2p3/2 at 207.39 eV in HCl gas (as given by Beach, 1985); Ru 3d5/2 at 280 eV from the Fermi level in ruthenium (as given by the X-Ray Data Booklet); Al 2p3/2 at 72.7 eV from the Fermi level in aluminium (as given by Preobrajenski et al., 2021).", "known_errors": "Our lab check was on faces of metals, clean and with atoms or small molecules. r²SCAN missed 19 measured shifts of the substrate's own top atoms by 0.07 eV on average, or 20% of their mean size (RPBE by 0.06 eV and PBEsol by 0.06 eV), and by 0.1 at most, and had the right sign in 15 of the 15 of 0.2 eV or more. It missed 34 binding energies by 0.20 eV on average, or 0.05% (RPBE by 0.26 eV and PBEsol by 0.27 eV), and by 0.7 at most. In a change of those from one species or surface to another it missed by 0.29 eV, or 23% of the changes' mean size. That met our own marks. It had no case like this one, with such a species on this sort of substrate, so these values' errors may be larger. A transition metal's own line in a compound is less sure: r²SCAN missed 6 measured shifts of Ti, Cr, Fe and Co between gases by 0.45 eV on average, or 18% (HSE06 by 0.30 eV). The scale of Mo, Ru and Al is set in a metallic crystal, and carries over to other materials less well. On such scales r²SCAN's binding energies of gases were off from measurements by -0.1 to +0.1 eV for Sn, -1.2 to -0.3 eV for Ti, -1.1 to -0.3 eV for Cr, +0.3 to +0.4 eV for Fe and +0.2 to +0.9 eV for Co (at most 0.3%), and no other element was tested. A distance between such a line and another element's has that error too, and shifts between like compounds should be surer. On the molecules by which we chose the PAW files, r²SCAN's shifts differed on average from those of all-electron PySCF, whose whole core relaxes, by 0.17 eV for Mo (3%; 4 molecules; 0.04 eV in the final-state part alone), 0.09 eV for Cl (3%; 7 molecules; 0.03 eV in the final-state part alone), 0.34 eV for Ru (5%; 3 molecules; 0.07 eV in the final-state part alone) and 0.15 eV for Al (6%; 6 molecules; 0.09 eV in the final-state part alone). In tests on Al, Cu or Ru, a line moved by 0.02 eV on average and 0.07 at most with the holes twice as far apart, at the same coverage (6 holes, in PBEsol); by 0.01 eV on average and 0.02 at most with a finer k-mesh (6 holes, in PBEsol); by 0.04 eV on average and 0.14 at most with a cutoff of 600 eV and exact projectors (6 holes, in r²SCAN). At the top of a tall species the holes' distance moved one by 0.11 eV. No thicker slab of a metal was tested. No shift of a surface species from a free molecule was checked against measurements, and such a one also has the error of the face's vacuum level. The lines are for this coverage, and include the field of the species in the other cells. In three PBEsol tests outside metals, a quarter of the coverage moved a line by 0.14 to 0.37 eV, or 14 to 27% of the species' change to the vacuum level. A line also depends on its structure: bonds 0.02 Å shorter moved one molecule's Hf 4f by 0.22 eV.", "not_calculated": "The lines of 3 further sorts of atom in or beside the species.", "substrate": {"about": "Its own lines are of a hole in a supercell of 128 atoms of the bulk crystal, at the slab's calculated lattice. The scales' crystals have lattices of their own, so even a pure metal's line can differ a little from the one that sets its scale.", "binding_energy_eV": {"Ru 3d5/2": {"r²SCAN": 278.67, "RPBE": 278.71, "PBEsol": 278.68}, "Al 2p3/2": {"r²SCAN": 71.62, "RPBE": 71.71, "PBEsol": 71.67}}, "clean_face's_work_function_eV": {"r²SCAN": 4.75, "RPBE": 4.58, "PBEsol": 4.8}, "work_function_with_the_species_in_r²SCAN_eV": 4.91}, "lines": [{"line": "Mo 3d5/2", "atom": "Mo1", "which_is": "Mo in Cl4Mo, bonded to 4 Cl, and to 2 Ru and Al of the surface", "atoms_like_it_with_itself": 1, "bond_lengths_ang": {"Cl": [2.41, 2.44, 2.49, 2.53], "surface Ru": [2.21, 3.15], "surface Al": [3.13]}, "height_over_the_clean_face's_outermost_heavy_atom_ang": 2.0, "doubt": "The atom has a moment, so its measured line is split by the hole's spin, and this is only about the mean of those parts.", "binding_energy_eV": {"r²SCAN": 228.44, "RPBE": 228.32, "PBEsol": 228.3}, "shifts": [{"from": "free Mo(CO)6's Mo bonded to 6 C", "eV": {"r²SCAN": -1.66, "RPBE": -1.81, "PBEsol": -1.69}, "initial-state_part_in_r²SCAN_eV": 1.5, "final-state_part_in_r²SCAN_eV": -3.16}], "in_r²SCAN": {"bader_charge_without_and_with_the_hole_e": [1.31, 0.88], "species'_gain_of_bader_electrons_with_the_hole": 1.28, "moment_without_and_with_the_hole_muB": [1.01, 0.0], "correction_for_the_hole's_images_already_included_eV": 0.0}}, {"line": "Cl 2p3/2", "atom": "Cl2", "which_is": "Cl, bonded to Al and 2 Ru of the surface", "atoms_like_it_with_itself": 1, "bond_lengths_ang": {"surface Al": [2.34], "surface Ru": [2.48, 2.5]}, "height_over_the_clean_face's_outermost_heavy_atom_ang": 1.9, "binding_energy_eV": {"r²SCAN": 198.96, "RPBE": 198.99, "PBEsol": 199.05}, "shifts": [{"from": "free HCl's Cl bonded to H", "eV": {"r²SCAN": -3.68, "RPBE": -3.82, "PBEsol": -3.54}, "initial-state_part_in_r²SCAN_eV": 0.68, "final-state_part_in_r²SCAN_eV": -4.36}], "in_r²SCAN": {"bader_charge_without_and_with_the_hole_e": [-0.64, -0.12], "species'_gain_of_bader_electrons_with_the_hole": 0.56, "correction_for_the_hole's_images_already_included_eV": -0.01}}, {"line": "Cl 2p3/2", "atom": "Cl3", "which_is": "Cl in Cl4Mo, bonded to Mo, and to Al and Ru of the surface", "atoms_like_it_with_itself": 1, "bond_lengths_ang": {"Mo": [2.53], "surface Al": [2.52], "surface Ru": [2.77]}, "height_over_the_clean_face's_outermost_heavy_atom_ang": 2.3, "binding_energy_eV": {"r²SCAN": 198.79, "RPBE": 198.8, "PBEsol": 198.85}, "shifts": [{"from": "free HCl's Cl bonded to H", "eV": {"r²SCAN": -3.86, "RPBE": -4.01, "PBEsol": -3.75}, "initial-state_part_in_r²SCAN_eV": 0.39, "final-state_part_in_r²SCAN_eV": -4.25}], "in_r²SCAN": {"bader_charge_without_and_with_the_hole_e": [-0.67, -0.09], "species'_gain_of_bader_electrons_with_the_hole": 0.59, "correction_for_the_hole's_images_already_included_eV": -0.01}}, {"line": "Cl 2p3/2", "atom": "Cl4", "which_is": "Cl in Cl4Mo, bonded to Mo, and to Al of the surface", "atoms_like_it_with_itself": 1, "bond_lengths_ang": {"Mo": [2.49], "surface Al": [2.62]}, "height_over_the_clean_face's_outermost_heavy_atom_ang": 2.3, "binding_energy_eV": {"r²SCAN": 198.62, "RPBE": 198.65, "PBEsol": 198.7}, "shifts": [{"from": "free HCl's Cl bonded to H", "eV": {"r²SCAN": -4.02, "RPBE": -4.16, "PBEsol": -3.9}, "initial-state_part_in_r²SCAN_eV": 0.21, "final-state_part_in_r²SCAN_eV": -4.23}], "in_r²SCAN": {"bader_charge_without_and_with_the_hole_e": [-0.67, -0.08], "species'_gain_of_bader_electrons_with_the_hole": 0.59, "correction_for_the_hole's_images_already_included_eV": -0.01}}, {"line": "Cl 2p3/2", "atom": "Cl5", "which_is": "Cl in Cl4Mo, bonded to Mo, and to Ru of the surface", "atoms_like_it_with_itself": 2, "bond_lengths_ang": {"Mo": [2.44], "surface Ru": [2.57]}, "height_over_the_clean_face's_outermost_heavy_atom_ang": 2.5, "binding_energy_eV": {"r²SCAN": 198.51, "RPBE": 198.56, "PBEsol": 198.6}, "shifts": [{"from": "free HCl's Cl bonded to H", "eV": {"r²SCAN": -4.14, "RPBE": -4.25, "PBEsol": -3.99}, "initial-state_part_in_r²SCAN_eV": 0.01, "final-state_part_in_r²SCAN_eV": -4.15}], "in_r²SCAN": {"bader_charge_without_and_with_the_hole_e": [-0.56, -0.03], "species'_gain_of_bader_electrons_with_the_hole": 0.65, "range_of_the_like_atoms'_initial-state_shifts_from_this_one_eV": [0.0, 0.12], "correction_for_the_hole's_images_already_included_eV": -0.02}}, {"line": "Ru 3d5/2", "atom": "Ru6", "which_is": "surface Ru bonded to 6 Al and 4 Ru, and to Cl and Mo of the species", "atoms_like_it_with_itself": 1, "bond_lengths_ang": {"Al": [2.53, 2.53, 2.59, 2.59, 2.66, 2.69], "Ru": [2.98, 3.03, 3.07, 3.09], "species Cl": [2.43], "species Mo": [3.15]}, "height_over_the_clean_face's_outermost_heavy_atom_ang": 0.1, "binding_energy_eV": {"r²SCAN": 278.76, "RPBE": 278.8, "PBEsol": 278.79}, "shifts": [{"from": "the substrate's own line", "eV": {"r²SCAN": 0.1, "RPBE": 0.1, "PBEsol": 0.11}, "initial-state_part_in_r²SCAN_eV": 0.13, "final-state_part_in_r²SCAN_eV": -0.03}], "in_r²SCAN": {"bader_charge_without_and_with_the_hole_e": [-1.57, -1.43], "correction_for_the_hole's_images_already_included_eV": 0.0}}, {"line": "Al 2p3/2", "atom": "Al7", "which_is": "surface Al bonded to 6 Ru and 2 Al, and to Cl and Mo of the species", "atoms_like_it_with_itself": 1, "bond_lengths_ang": {"Ru": [2.52, 2.54, 2.55, 2.59, 2.59, 2.65], "Al": [2.92, 2.94], "species Cl": [2.62], "species Mo": [3.13]}, "height_over_the_clean_face's_outermost_heavy_atom_ang": 0.0, "binding_energy_eV": {"r²SCAN": 72.23, "RPBE": 72.31, "PBEsol": 72.29}, "shifts": [{"from": "the substrate's own line", "eV": {"r²SCAN": 0.61, "RPBE": 0.61, "PBEsol": 0.62}, "initial-state_part_in_r²SCAN_eV": 0.81, "final-state_part_in_r²SCAN_eV": -0.2}], "in_r²SCAN": {"bader_charge_without_and_with_the_hole_e": [1.9, 0.53], "correction_for_the_hole's_images_already_included_eV": 0.0}}, {"line": "Ru 3d5/2", "atom": "Ru8", "which_is": "surface Ru bonded to 6 Al and 4 Ru, and to 2 Cl of the species", "atoms_like_it_with_itself": 1, "bond_lengths_ang": {"Al": [2.58, 2.63, 2.63, 2.68, 2.68, 2.7], "Ru": [2.92, 2.97, 3.06, 3.08], "species Cl": [2.5, 2.77]}, "height_over_the_clean_face's_outermost_heavy_atom_ang": 0.2, "binding_energy_eV": {"r²SCAN": 278.79, "RPBE": 278.81, "PBEsol": 278.81}, "shifts": [{"from": "the substrate's own line", "eV": {"r²SCAN": 0.12, "RPBE": 0.1, "PBEsol": 0.13}, "initial-state_part_in_r²SCAN_eV": 0.33, "final-state_part_in_r²SCAN_eV": -0.21}], "in_r²SCAN": {"bader_charge_without_and_with_the_hole_e": [-1.17, -1.08], "correction_for_the_hole's_images_already_included_eV": 0.0}}, {"line": "Ru 3d5/2", "atom": "Ru9", "which_is": "surface Ru bonded to 6 Al and 4 Ru, and to Cl of the species", "atoms_like_it_with_itself": 2, "bond_lengths_ang": {"Al": [2.51, 2.54, 2.55, 2.57, 2.62, 2.7], "Ru": [2.97, 2.97, 2.99, 3.02], "species Cl": [2.48]}, "height_over_the_clean_face's_outermost_heavy_atom_ang": 0.0, "binding_energy_eV": {"r²SCAN": 278.6, "RPBE": 278.64, "PBEsol": 278.64}, "shifts": [{"from": "the substrate's own line", "eV": {"r²SCAN": -0.07, "RPBE": -0.06, "PBEsol": -0.04}, "initial-state_part_in_r²SCAN_eV": 0.02, "final-state_part_in_r²SCAN_eV": -0.09}], "in_r²SCAN": {"bader_charge_without_and_with_the_hole_e": [-1.6, -1.46], "range_of_the_like_atoms'_initial-state_shifts_from_this_one_eV": [0.0, 0.17], "correction_for_the_hole's_images_already_included_eV": 0.0}}], "agreement_of_the_functionals": {"shifts_whose_sign_they_agree_on": 7, "shifts_whose_sign_they_disagree_on": 0, "other_shifts_within_0.1_eV_of_zero_in_one_or_more": 2, "their_mean_span": "0.14 eV, or 7% of the shifts' mean size"}, "clean_face's_top_atoms'_binding_energies_in_r²SCAN_eV": ["Ru bonded to 6 Al and 4 Ru, 0.0 Å deep: 278.53", "Al bonded to 6 Ru and 4 Al, 0.0 Å deep: 71.71", "Al bonded to 8 Ru and 6 Al, 2.1 Å deep: 71.68", "Ru bonded to 8 Al and 6 Ru, 2.1 Å deep: 278.81"], "structure": {"about": "In Å, with z along the outward normal. The atoms with lines are numbered, and the rest of the species and the slab's nearest atoms follow.", "cell_ang": [[11.907, 0.0, 0.0], [-5.954, 8.42, 0.0], [0.0, 0.0, 19.0]], "atoms": ["Mo1 0.00 0.00 0.00", "Cl2 -1.95 -5.15 -0.09", "Cl3 0.18 -2.50 0.29", "Cl4 0.02 2.47 0.34", "Cl5 -2.37 -0.06 0.56", "Ru6 2.56 -0.07 -1.82", "Al7 1.17 2.11 -1.99", "Ru8 -0.36 -4.25 -1.80", "Ru9 -3.33 -4.22 -1.92", "Cl 2.34 0.04 0.59", "Ru -0.40 -0.02 -2.17", "Al -1.86 -6.48 -2.02", "Al -1.92 -2.15 -2.08", "Ru 2.61 2.07 -4.06", "Al 1.15 -2.16 -2.01", "Ru -0.38 2.06 -4.01", "Al -4.79 -2.14 -1.96", "Al -1.85 -4.25 -4.02", "Ru -3.27 -0.03 -1.84", "Ru -0.35 4.21 -1.94", "Al 4.07 -2.17 -1.97", "Al -4.84 -4.24 -4.05", "Al 1.11 -6.41 -1.98", "Al 1.21 -0.04 -4.11", "Al 1.09 -4.26 -4.05", "Al 4.08 -0.05 -4.04", "Ru 2.56 -4.27 -1.98", "Ru -3.38 -2.16 -4.08", "Ru 5.59 -0.11 -1.97", "Ru -0.37 -2.14 -4.01", "Ru 2.61 -2.16 -4.07", "Ru -0.39 -6.36 -4.04", "Al 4.03 -6.28 -2.03"]}, "run_times": ["the ground state of a slab in VASP, in PBEsol and then RPBE and then r²SCAN (70 atoms): 1,672 s on 16 vCPUs (AMD EPYC).", "a core hole of a slab in VASP, in PBEsol and then RPBE and then r²SCAN, 9 runs (70 atoms): 1,470 to 4,644 s each on 16 vCPUs (AMD EPYC, Intel Xeon).", "a core hole of a slab in VASP, in r²SCAN and then RPBE and then PBEsol (70 atoms): 5,334 s on 16 vCPUs (Intel Xeon)."]}